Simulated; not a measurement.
{"formula": "Ta4SeS", "space_group": "P4mm", "property": "orbital make-up of the electronic states", "method": {"name": "r²SCAN+rVV10, with Löwdin's projections of the states", "program": "our DFT code", "known_error": "In our tests on 61 crystals, our DFT code and VASP agreed within 0.05 eV on a centre and 1 point on a share nine times in ten, but another choice of orbitals often changes a share by 10 to 60% of itself, and typically moves a centre by 0.1 eV, or by 0.3 for an early metal's d and 0.7 for a metal's p."}, "notes": ["Our DFT code projects the states on free atoms' orbitals, made orthogonal by Löwdin's method, and our own script averages over energy, so counts and shares are approximate.", "A shell's centre is the mean energy of the middle 80% of its filled states, over all its element's atoms, and its marks are the means around their 10% and 90% points. Its count includes its share of the bonds, so a formally empty shell has one too.", "Energies are from the Fermi level, and states are counted down to −17 eV. A shell may have gaps between its marks, so its centre is a mean and needn't be a level. Weight in a distant band can pull a mark far out, and the centre too.", "Densities of states are of both spins, and are converged to about 5%, except beside narrow peaks and in dips. Those at the Fermi level are averaged over about 0.1 eV, so beside a steep edge they take in its tail.", "The rest of the states lies in shells that aren't named, such as most elements' outer s, or in no orbital, as between the atoms. Most metals' empty p shells aren't projected on, so their neighbours' counts and shares take in part of that weight.", "These states are calculated without spin–orbit coupling, which would split Se 4p and Ta 5d."], "structure": {"cell": {"a": 3.339, "c": 9.618}, "sites": [["Ta", "1a", 0, 0, 0], ["Ta", "1a", 0, 0, 0.3354], ["Ta", "1b", 0.5, 0.5, 0.1592], ["Ta", "1b", 0.5, 0.5, 0.8293], ["Se", "1a", 0, 0, 0.7019], ["S", "1b", 0.5, 0.5, 0.4342]], "relaxed_in": "r²SCAN+rVV10", "starting_structure": "a calculated one from the Materials Project"}, "values": {"filled_shells": {"Ta 5d": {"electrons_per_atom": 4.0, "centre_eV": -2.78, "lower_mark_eV": -6.4, "upper_mark_eV": -0.8}, "Se 4p": {"electrons_per_atom": 4.4, "centre_eV": -5.21, "lower_mark_eV": -7.4, "upper_mark_eV": -2.6}, "S 3p": {"electrons_per_atom": 4.4, "centre_eV": -5.79, "lower_mark_eV": -7.7, "upper_mark_eV": -3.1}}, "states_at_the_fermi_level_per_eV_per_atom": 0.59, "mean_states_per_eV_per_atom_in_ranges_from_the_fermi_level": {"−1.5 to 0 eV": 0.52, "−0.3 to 0 eV": 0.38, "0 to 0.3 eV": 0.6, "0 to 1.5 eV": 0.64}, "shares_at_the_fermi_level_percent": {"Ta 5d": 86, "S 3p": 3, "Se 4p": 3, "the rest": 7}, "states_at_the_fermi_level_per_eV_per_atom_of_its_element": {"Ta 5d": 0.76, "Se 4p": 0.11, "S 3p": 0.12}}, "ground_state": {"method": "r²SCAN+rVV10", "program": "our DFT code", "energy_above_hull_meV_per_atom": 30, "magnetic_order": "none"}, "notes_on_the_results": {"notes": ["Within 1.5 eV of the Fermi level the density of states, per eV and atom and averaged over about 0.1 eV, is highest (0.86) at −1.20 eV. It stays above half of that from −2.88 to −0.83 eV, which reaches beyond those 1.5 eV. Within 1.5 eV of the Fermi level it is lowest (0.31) at −0.40 eV."]}, "run_times": {"this_property": ["Our DFT code, r²SCAN+rVV10 single point with density of states (6 atoms, 484 k-points, 2,800-point k-mesh for the density of states): 33 s on 16 vCPUs (Intel Xeon)."]}}